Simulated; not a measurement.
{"formula": "Ce2W2N5H", "space_group": "Amm2", "property": "electric field gradients and quadrupole couplings", "method": {"name": "r²SCAN", "program": "dft", "known_error": "In our tests on 74 crystals, none a known magnet or with a U, 83 quadrupole couplings lay typically 10% from the measured ones, but small ones can be far off, and in four salts with nearly degenerate d orbitals Fe's Mössbauer splittings were mostly 1.6 to 3 times too large."}, "notes": ["The gradients are for atoms at rest. Vzz is the tensor's principal value of largest size. A coupling is the size of eQVzz/h, for the isotope's tabulated quadrupole moment Q (Stone, IAEA, INDC(NDS)-0833, 2021). A site's number counts its element's sites in the structure's order.", "Spin–orbit coupling is left out, which can move the gradients at and beside Ce and W. In our tests it moved some heavy elements' by next to nothing, and Bi's in Bi₂Se₃ by over half.", "We haven't compared a gradient at W with measurement, so the known error doesn't cover it.", "Our tests had no ²H, and no ¹⁴N in a molecule. Where water or a CH₃, NH₃ or NH₄ group turns, a measured coupling is an average, and can be far smaller.", "The remaining notes are on the crystal's structure and ground state.", "r²SCAN leaves the 4f electron of trivalent Ce at the Fermi level, which can make an insulator a metal. A partly filled 4f shell has several states in r²SCAN, and a calculation can end in one that is up to 0.1 eV per atom above the lowest.", "r²SCAN can give a metal moments that are too large, or that the real one lacks, and can choose the wrong order."], "caution": "Some of these results are doubtful; see the notes after them.", "values": {"sites": {"Ce1": {"Vzz_1e21_V_per_m2": null}, "Ce2": {"Vzz_1e21_V_per_m2": null}, "W": {"Vzz_1e21_V_per_m2": 34.4, "asymmetry": 0.06}, "N1": {"Vzz_1e21_V_per_m2": 1.79, "asymmetry": 0.22, "Vzz_axis": "along a", "isotope": "14N", "quadrupole_coupling_size_MHz": 0.883, "highest_NQR_line_MHz": 0.711}, "N2": {"Vzz_1e21_V_per_m2": 2.16, "asymmetry": 0.8, "isotope": "14N", "quadrupole_coupling_size_MHz": 1.07, "highest_NQR_line_MHz": 1.01}, "N3": {"Vzz_1e21_V_per_m2": -2.38, "asymmetry": 0.78, "isotope": "14N", "quadrupole_coupling_size_MHz": 1.18, "highest_NQR_line_MHz": 1.11}, "H": {"Vzz_1e21_V_per_m2": 0.68, "asymmetry": 0.01, "isotope": "2H", "quadrupole_coupling_size_MHz": 0.047, "highest_NQR_line_MHz": 0.035}}}, "structure": {"cell": {"a": 3.994, "b": 7.571, "c": 7.984}, "sites": [["Ce", "2a", 0, 0, 0], ["Ce", "2a", 0, 0, 0.483], ["W", "4e", 0.5, 0.2491, 0.7385], ["N", "2b", 0.5, 0, 0.2023], ["N", "4d", 0, 0.2228, 0.7421], ["N", "4e", 0.5, 0.2111, 0.4917], ["H", "2b", 0.5, 0, 0.8149]], "relaxed_in": "r²SCAN", "starting_structure": "a calculated one, made by putting other elements into a structure from the Materials Project or the Crystallography Open Database and relaxing it with the learned potential PET-OMat"}, "ground_state": {"method": "r²SCAN", "program": "dft", "energy_above_hull_meV_per_atom": 0, "magnetic_order": "ferromagnetic", "kind_of_order_is_decided_in_this_method": false}, "notes_on_the_results": {"notes": ["In 10²¹ V/m², Vzz comes out as −3.88 (asymmetry 0.96) at Ce1 and +13.7 (asymmetry 0.51) at Ce2. That isn't given as a value, since the f shell may be partly filled, and this calculation can't be relied on for which of its orbitals are filled.", "By Löwdin's projections, N1's p orbital along the axis of Vzz holds 1.34 electrons, and the two across it 1.37 each on average; N2's p orbital along the axis of Vzz holds 1.36 electrons, and the two across it 1.42 each on average; N3's p orbital along the axis of Vzz holds 1.44 electrons, and the two across it 1.36 each on average. These counts move charge from anions to cations, so they compare only between sites with like neighbours, and to about 0.03 electron. In our tests an imbalance of under 0.2 electron followed the gradient poorly.", "At W and H, a coarser mesh of k-points may change the gradient by up to a quarter, or by 0.04 × 10²¹ V/m² where it is small.", "The gradients are those of the magnetic state, whose order, uneven filling of the orbitals or slight distortion can give a site a gradient or an asymmetry that the structure's symmetry forbids. Where it makes a site's atoms differ, the largest is given. Vzz runs from +1.68 to +1.79 at N1, from ±1.98 to 2.16 at N2, from ±2.19 to 2.38 at N3, from −3.88 to +2.92 at Ce1, from +10.6 to +13.7 at Ce2 and from +27.0 to +34.4 at W. An NQR line leaves out the hyperfine field of that order, which would split it.", "Where the asymmetry is near 1, Vzz's sign and axis say little.", "The remaining notes are on the crystal's structure and ground state.", "The magnetic order is undecided, since an order that lay near or below parallel spins in rougher runs has no final run on this structure.", "A distortion to a lower symmetry strains the crystal by up to 0.3% and shifts atoms by up to 0.08 Å, which is averaged out in the structure that is given."]}, "run_times": {"this_property": ["r²SCAN single point with electric field gradients, 2 runs (20 atoms, spin-polarised): 11 min (378 k-points) and 19 min (792 k-points) on 16 vCPUs (Intel Xeon).", "r²SCAN single point (20 atoms, 512 k-points, spin-polarised): 15 min on 16 vCPUs (Intel Xeon).", "Together these used 12 vCPU-hours."]}}